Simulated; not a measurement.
{"formula": "Cs2PbZn2Te4", "space_group": "C2/m", "property": "effective masses", "method": {"name": "r²SCAN+rVV10 without spin–orbit coupling or phonons, as the bare bands' conductivity masses, averaged over each edge's carriers at 300 K", "program": "The DFT code and BoltzTraP2 26.3.1", "known_error": "Without spin–orbit coupling, masses in compounds of Tl, Pb, Bi, Po or At can be far off, and in our tests on two lead chalcogenides were about four times the measured ones or more."}, "notes": ["A carrier's mass is the harmonic mean over directions.", "The distance to the next band is the least at one k-point, among the states within 0.1 eV of the edge.", "Spin–orbit coupling on its heavy atoms can change the masses markedly.", "Coordinates of k are in the reciprocal axes of the conventional cell.", "The remaining notes are on the crystal's structure and ground state.", "Without spin–orbit coupling, a narrow gap in r²SCAN+rVV10 of a compound of Sb, Te, Hg or Tl can be too wide as well as too narrow.", "With spin–orbit coupling a gap in r²SCAN+rVV10 is usually too narrow, so it needn't be nearer the real one than the gap without."], "structure": {"cell": {"a": 17.118, "b": 4.504, "c": 8.898, "beta": 109.37}, "sites": [["Cs", "4i", 0.1319, 0, 0.5436], ["Pb", "2a", 0, 0, 0], ["Zn", "4i", 0.3291, 0, 0.028], ["Te", "4i", 0.2031, 0, 0.1586], ["Te", "4i", 0.4753, 0, 0.2403]], "relaxed_in": "r²SCAN+rVV10", "starting_structure": "a calculated one from the Alexandria database"}, "values": {"electron_mass_mₑ": 0.35, "electron_masses_by_direction_mₑ": {"along a": 0.22, "along b": 0.25, "normal to the ab plane": 16}, "electron_density_of_states_mass_mₑ": 0.75, "effective_density_of_conduction_states_at_300_K_per_cm3": 1.6e+19, "conduction_bottom_at": "Γ", "distance_to_the_next_conduction_band_eV": 1.01, "hole_mass_mₑ": 0.85, "hole_masses_by_direction_mₑ": {"along b": 0.41, "at 2° from c": 1.0, "at 2° from the normal to the bc plane": 12}, "hole_density_of_states_mass_mₑ": 2.8, "effective_density_of_valence_states_at_300_K_per_cm3": 1.2e+20, "valence_top_at": "near k = (1, 0.19, −0.5)", "distance_to_the_next_valence_band_eV": 0.47}, "ground_state": {"method": "r²SCAN+rVV10", "program": "dft", "energy_above_hull_meV_per_atom": 13, "magnetic_order": "none"}, "run_times": {"this_property": ["r²SCAN+rVV10 single point with band energies, 6 runs (9 atoms, 36 k-points): from 11 s (bands at 50 k-points) to 26 s (bands at 261 k-points) on 16 vCPUs, summing to 1.7 min.", "r²SCAN+rVV10 single point with band energies (9 atoms, 36 k-points, bands at 1 k-point): 15 s on 4 vCPUs (AMD EPYC).", "BoltzTraP2, band interpolation and Boltzmann transport (9 atoms, 3 bands, 778 irreducible k-points): 24 s on 4 vCPUs (AMD EPYC).", "Together these used 30 vCPU-minutes."]}}